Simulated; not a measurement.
{"formula": "Sc2AlSn2", "space_group": "Immm", "property": "electric field gradients and quadrupole couplings", "method": {"name": "r²SCAN", "program": "dft", "known_error": "In our tests on 74 crystals, 83 quadrupole couplings of various elements lay typically 10% from the measured ones, and within 25% four times in five, though small ones can be far off."}, "notes": ["The gradients are for atoms at rest. Vzz is the tensor's principal value of largest size. A coupling is the size of eQVzz/h, for the isotope's tabulated quadrupole moment Q (Stone, IAEA, INDC(NDS)-0833, 2021).", "Spin–orbit coupling is left out, which can move the gradients at and beside Sn. In our tests it moved some heavy elements' by next to nothing, and Bi's in Bi₂Se₃ by over half."], "caution": "Some of these results are doubtful; see the notes after them.", "structure": {"cell": {"a": 4.122, "b": 6.535, "c": 8.368}, "sites": [["Sc", "4i", 0, 0, 0.2848], ["Al", "2b", 0, 0.5, 0.5], ["Sn", "4g", 0, 0.2817, 0]], "relaxed_in": "r²SCAN", "starting_structure": "a guess, made by putting other elements into a structure that a learned potential had relaxed, and scaling its cell"}, "values": {"sites": {"Sc": {"Vzz_1e21_V_per_m2": -1.79, "asymmetry": 0.41, "isotope": "45Sc", "quadrupole_coupling_size_MHz": 9.5, "highest_NQR_line_MHz": 2.0}, "Al": {"Vzz_1e21_V_per_m2": 2.22, "asymmetry": 0.59, "Vzz_axis": "along b", "isotope": "27Al", "quadrupole_coupling_size_MHz": 7.86, "highest_NQR_line_MHz": 2.23}, "Sn": {"Vzz_1e21_V_per_m2": 15.3, "asymmetry": 0.89}}}, "ground_state": {"method": "r²SCAN", "program": "dft", "energy_above_hull_meV_per_atom": 136, "magnetic_order": "none"}, "notes_on_the_results": {"notes": ["By Löwdin's projections, Al's p orbital along the axis of Vzz holds 0.66 electrons, and the two across it 0.85 each on average. These counts move charge from anions to cations, so they compare only between sites with like neighbours, and to about 0.03 electron. In our tests an imbalance of under 0.2 electron followed the gradient poorly.", "At Sc and Sn, a coarser mesh of k-points may change the gradient by up to a quarter, or by 0.04 × 10²¹ V/m² where it is small.", "Where the asymmetry is near 1, Vzz's sign and axis say little."]}, "run_times": {"this_property": ["r²SCAN single point with electric field gradients (5 atoms, 4,000 k-points): 23 s on 16 vCPUs (Intel Xeon).", "r²SCAN single point with electric field gradients (5 atoms, 1,728 k-points): 14 s on 4 vCPUs (AMD EPYC).", "r²SCAN single point (5 atoms, 768 k-points): 10 s on 4 vCPUs (AMD EPYC).", "Together these used 7.7 vCPU-minutes."]}}